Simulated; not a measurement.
{"formula": "BaCuTe2O7", "space_group": "Ama2", "property": "pair of antisites", "of": {"defect": "two of Ba, Cu and Te on each other's sites", "charge": 0}, "method": {"name": "r²SCAN supercell, relaxed in a fixed cell", "program": "dft", "known_error": "It wasn't checked against measurement; in our tests larger cells changed it by up to 0.52 eV, and may change it by more where the two atoms aren't neighbours or leave their sites."}, "notes": ["Only the neutral defect was calculated, though in a crystal with a gap a charged one may cost less.", "An element's sites are numbered in the order in which the structure lists them.", "The values leave out spin–orbit coupling.", "The remaining notes are on the crystal's structure and ground state.", "r²SCAN can choose the wrong magnetic order, or give one to a crystal that really has none."], "caution": "Some of these results are doubtful; see the notes after them.", "structure": {"cell": {"a": 5.492, "b": 15.6, "c": 7.226}, "sites": [["Ba", "4b", 0.25, 0.2094, 0], ["Cu", "4b", 0.25, 0.1317, 0.4908], ["Te", "4b", 0.25, 0.4224, 0.7407], ["Te", "4b", 0.25, 0.4289, 0.2448], ["O", "4a", 0, 0, 0.1331], ["O", "4b", 0.25, 0.3665, 0.4991], ["O", "4b", 0.25, 0.4811, 0.9738], ["O", "8c", 0.0023, 0.3435, 0.8109], ["O", "8c", 0.0073, 0.1449, 0.6879]], "relaxed_in": "r²SCAN", "starting_structure": "a measured one from the Crystallography Open Database"}, "values": {"energy_to_exchange_two_nearby_atoms_eV": null}, "ground_state": {"method": "r²SCAN", "program": "dft", "energy_above_hull_meV_per_atom": 0, "magnetic_order": "antiferromagnetic"}, "notes_on_the_results": {"notes": ["Those differ slightly, which adds to the error of any difference between the runs, and can by itself fail a check.", "Its energy isn't settled. The relaxation of one of its forms didn't finish, and that may lie lower than the rest. In a supercell of 132 atoms that repeats every 11.0 Å, the calculation gave 3.21 eV for the exchange of Cu–Te2 (3.44 Å). The cell's net moment changed by 2.00 μB. A lone swap's energy in this crystal may be very different, so nothing here counts as a value. A learned potential (PET-OMat) finds the crystal itself ready to distort, which may be its own error, so DFT started from the undistorted crystal. Other minima weren't looked for, and one may be lower.", "The remaining notes are on the crystal's structure and ground state.", "Without a U, the gap in r²SCAN of a compound with moments on an open d shell can be several times too narrow."]}, "run_times": {"this_property": ["The learned potential PET-OMat, relaxations of a supercell with an antisite pair (132 atoms, 11 defect positions): 4.1 min on 16 vCPUs (AMD EPYC).", "r²SCAN relaxation in a fixed cell, 5 runs (132 atoms, 4 k-points, spin-polarised): from 67 min (17 steps) to 2.5 h (41 steps) on 16 vCPUs (AMD EPYC), summing to 9.0 h.", "r²SCAN single point, 11 runs (spin-polarised): from 17 s (44 atoms, 24 k-points) to 2.4 min (132 atoms, 8 k-points) on 16 vCPUs (AMD EPYC), summing to 16 min.", "r²SCAN relaxation in a fixed cell, with its SCF unconverged (132 atoms, 4 k-points, spin-polarised): 21 min on 16 vCPUs (AMD EPYC).", "r²SCAN relaxation in a fixed cell, unfinished (132 atoms, 4 k-points, spin-polarised): 5.0 h on 32 vCPUs (AMD EPYC).", "r²SCAN relaxation in a fixed cell, 8 runs (132 atoms, 4 k-points, spin-polarised): from 2.2 min (6 steps) to 7.3 min (21 steps) on 16 vCPUs (AMD EPYC), summing to 36 min.", "r²SCAN single point (44 atoms, 12 k-points, spin-polarised): 16 s on 16 vCPUs (AMD EPYC).", "Together these used 325 vCPU-hours.", "Its runs, timed or not, include those on the perfect crystal."]}}